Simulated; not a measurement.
{"formula": "Hf2N2S", "space_group": "P-3m1", "property": "point defect", "of": {"defect": "S on N's site"}, "method": {"name": "HSE06 supercell at one k-point, with the atoms held where r²SCAN left them after a search in PBEsol, and corrected for its size", "program": "VASP 6.6.1, with our DFT code for the band gap and the permittivities, and pydefect 0.10.1 for the correction"}, "notes": ["Charges from +1 to −1 were calculated, in a supercell of 60 atoms whose images lie 9.6 Å apart. There, at one mean-value k-point, away from Γ, VASP relaxed ten defect structures with PBEsol, and then, with r²SCAN, the best at each charge that the defect held. A relaxation stops, often at its first step in the second functional, once it is predicted to gain under 4 meV more in the first or 8 meV in the second, and that gain is counted. One that runs out of steps may have up to 50 meV left. The size correction (after Kumagai and Oba) uses a static permittivity of 21 to 25 by axis.", "VASP then ran HSE06 on three of the defect's structures and on the perfect cell, with the atoms held. Those are the states that were stable in r²SCAN or might become so, and the hybrid hasn't tested any other charge. The valence-band top is the perfect cell's highest level, moved by r²SCAN's step from its k-point to the true top, and the gap of 1.8 eV is HSE06's by our DFT code. These values leave out spin–orbit coupling, which hardly changes the ground state's gap.", "Only the nearest neighbours are listed, so longer bonds may be left out.", "A shallow level's depth isn't the hybrid's own, since the model takes its mass and permittivity from the study in r²SCAN.", "The remaining notes are on the crystal's structure and ground state.", "A real form can lie above another if it is made at high pressure or temperature. DFT can also misrank two forms, as r²SCAN puts rutile above anatase, and hcp Co above bcc.", "The gap in r²SCAN is typically 20 to 30% too narrow, by our tests."], "caution": "Some of these results are doubtful; see the notes after them.", "structure": {"cell": {"a": 3.579, "c": 6.418}, "sites": [["Hf", "2d", "1/3", "2/3", 0.2966], ["N", "2d", "1/3", "2/3", 0.6342], ["S", "1a", 0, 0, 0]], "relaxed_in": "r²SCAN", "starting_structure": "a calculated one from the Materials Project"}, "values": {"host_band_gap_eV": 1.76, "stable_charges": [1, 0], "transition_levels": [{"charges": "+1/0", "above_valence_band_eV": 1.75, "below_conduction_band_eV": 0.01, "kind": "shallow donor"}]}, "ground_state": {"method": "r²SCAN", "program": "our DFT code", "energy_above_hull_meV_per_atom": 15, "magnetic_order": "none"}, "notes_on_the_results": {"notes": ["As the Fermi level rises through the gap, the defect's charge goes from +1 to 0. (+1/0) is shallow: no deeper state of its electron was found, and a hydrogen-like model with a calculated band mass of 0.44 free-electron masses binds it by roughly 0.012 eV. No negative state was found to be stable in the gap (though the crossing (+1/−1) lies only 0.26 eV inside the conduction band).", "Counting from the valence-band top, the study from r²SCAN's energies, in the same gap, has (+1/0) shallow, about 0.012 eV from the conduction-band bottom by a hydrogen-like model.", "At a charge of +1, it has 4 Hf at 2.39 to 2.47 Å and 3 N at 2.77 Å, where N had 4 Hf at 2.11 to 2.17 Å and 3 N at 2.69 Å.", "At a charge of −1 the extra electrons spread widely from each of the search's usual starting structures that settled in PBEsol, whose conduction band lies too low. So four distorted starting structures were relaxed again at a k-point where that band lies 0.18 eV higher. None gave a settled structure with those electrons localised in the gap. A DX centre isn't ruled out.", "The remaining notes are on the crystal's structure and ground state.", "The crystal lies 15 meV per atom above another structure of this formula, one built by analogy with a form of Zr₂N₂S, in space group P6_3/mmc."], "on_the_method": {"known_error": "This sort of defect wasn't checked systematically, but donors' levels deeper than 0.1 eV were 0.3 eV from measured ones on average, and anion vacancies' 0.5 eV."}}, "run_times": {"this_property": ["Our DFT code, r²SCAN single point (5 atoms, 196 k-points): 5 s on 4 vCPUs (AMD EPYC).", "Our DFT code, HSE06 single point (5 atoms, 243 k-points): 13 s on 16 vCPUs (AMD EPYC).", "Our DFT code, r²SCAN single point with band energies (5 atoms, 320 k-points, bands at 4 k-points): 5 s on 4 vCPUs (AMD EPYC).", "Our DFT code, r²SCAN DFPT Γ-point phonons, permittivity and Born charges with their ground state (5 atoms, 243 k-points, further k-points of its own for the field's response): 32 s on 4 vCPUs (AMD EPYC).", "pydefect, finite-size charge corrections, 13 runs: 2 to 3 s each on 4 vCPUs (AMD EPYC), summing to 27 s.", "Its runs, timed or not, include those on the perfect crystal, and the semilocal search for the defect's structures."]}}